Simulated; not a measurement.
{"material": "amorphous SiO₂/largely crystalline HfO₂ with an oxide layer of 75% Hg and 25% Ta", "family": "dipole layers between amorphous silica and largely crystalline hafnia", "design": {"dopant": "Hg", "codopant": "Ta", "share": 25}, "added_cations_1e14_per_cm2": {"Hg": 5.44, "Ta": 1.81}, "method": "Learned potentials made this structure. NEP89 quenched the two films, and PET-MAD relaxed them, and then, with every mass set to 25 u, melted the middle of the stack at 5000 K, held it at 3200 K for 4.5 ps, cooled it to 1400 K in 9 ps and then to 100 K, and relaxed it. r²SCAN at 500 eV (PAW, Γ point, dipole correction) then relaxed it for up to 12 steps, towards 0.12 eV/Å. Atoms tagged 0 stayed where the potentials put them, and those tagged 2 moved as one body. The undoped stacks' and crystalline oxides' values were calculated beforehand in the DFT code, with the same PAW files. A threshold shift is the vacuum step of a blank, which is the same stack with a layer of HfO₂, less this stack's.", "check_against_measurements": "This method missed its check: for six elements, differences between mean shifts were 0.32 V off, where 0.25 was allowed and predicting no change gives 0.44. That supports a large change's direction, and not its size. The other quantities are unchecked. No measured shift was compared for Hg.", "limits": "There is no silicon channel, gate metal or fixed charge, and the layer was put at the interface by hand. The potentials have no explicit long-range electrostatics. PET-MAD's energies favour large dipoles more than r²SCAN's do, so it probably exaggerates differences between layers. The slab's free faces can set its gap. The melt's height is fixed by an assumed volume for each oxide, which the added thickness mostly repeats.", "note": "This is one small glass. Its step scatters from glass to glass by 0.6 to 1.2 V, depending on the layer, so only the mean of many is a prediction. A state's shares are as the DFT code divides it among the atoms, and another division would give other shares.", "zero_of_the_shifts": "The blank only adds HfO₂ to HfO₂, which should shift nothing, yet its vacuum step lies 0.26 ± 0.05 V from that of the stack with no layer, for an unknown cause. So the zero of these shifts is unsure by about that much, and those from the blank were mostly more negative than the measured ones.", "left_out_of_the_mean_because": "the gap was under 0.2 eV", "r2SCAN": {"vacuum_step_hafnia_less_silica_eV": -0.647, "slab_gap_eV": 0.062, "highest_filled_state_shares": {"O": 0.82, "Si": 0.0, "Hf": 0.04, "Ta": 0.01, "Hg": 0.14}, "lowest_empty_state_shares": {"O": 0.9, "Si": 0.0, "Hf": 0.03, "Ta": 0.0, "Hg": 0.06}, "threshold_shift_V": 0.193, "largest_force_left_eV_per_angstrom": 0.245, "dopants": {"Hg": {"effective_coordination_number": 2.27, "oxygen_bond_angstrom": 2.095, "share_of_its_oxygens_on_Si": 0.45, "share_of_its_oxygens_on_Hf": 0.45}, "Ta": {"effective_coordination_number": 4.59, "oxygen_bond_angstrom": 1.919, "share_of_its_oxygens_on_Si": 0.1, "share_of_its_oxygens_on_Hf": 0.8}}, "Si_O_Si_bridges": 44, "oxygens_on_one_Si": 8, "O_O_bonds": 0}, "structure_from_the_learned_potentials": {"cell_angstrom": [10.5, 10.5, 30.0], "elements": "O O Si Si Si O O O Si O O Si O O Si O Si O Si Si O O O O O Si O Si O O O O Si O Si Si O O Si O O O O Si O O O O O O Si O O Si O O O O O O Si O Si O Si Si O O O Si Si O O O O O O O Hf O O Hf O Hf O Hf Hf O Hf O Hf Hf O O Hf O O O Hf O O O O O O Hf O O Hf O O Hf O O Hf O Hf O Hf O Hf Hf Hf O Hf O Hf O O O Hf O O O O O O O O O Hf O O Hf O O Ta Hg O Hg O Ta Hg O O Hg Hg O O O O Hg O", "tags": "1110001110011001101110100001111000000010001001111010111100111110101110002211112111212211122112112221222112211121111121111221221112121211221111121111111111111111111", "positions_angstrom": [[7.316, 6.77, 11.903], [9.272, 0.61, 11.18], [1.041, 6.53, 11.256], [5.177, 0.056, 7.171], [10.236, 8.836, 7.556], [8.065, 0.122, 8.87], [2.01, 3.021, 13.409], [1.44, 0.041, 10.682], [6.81, 3.806, 14.148], [1.141, 4.42, 7.95], [4.697, 5.555, 5.99], [1.395, 3.463, 11.985], [7.908, 2.718, 10.667], [2.021, 5.082, 5.585], [1.091, 3.98, 6.384], [7.653, 2.878, 18.402], [2.422, 9.472, 11.43], [6.965, 6.523, 7.133], [9.054, 9.977, 10.03], [4.838, 4.717, 9.806], [1.067, 6.325, 9.652], [5.476, 10.496, 8.734], [8.258, 6.714, 9.552], [4.266, 1.364, 6.772], [8.49, 2.088, 7.141], [3.159, 6.142, 6.116], [2.283, 10.496, 5.8], [5.335, 10.07, 10.268], [1.572, 5.117, 11.905], [10.442, 1.979, 9.486], [6.078, 8.628, 10.426], [9.384, 10.019, 6.761], [2.674, 8.983, 6.314], [4.204, 9.258, 6.891], [2.622, 1.268, 6.784], [8.585, 3.684, 6.797], [8.774, 4.814, 7.978], [2.877, 6.382, 7.703], [1.468, 1.408, 9.786], [6.706, 0.15, 6.564], [2.934, 7.616, 5.432], [1.292, 8.655, 7.145], [2.366, 10.273, 15.468], [8.154, 0.487, 7.292], [1.854, 2.555, 6.205], [8.607, 8.814, 11.04], [3.228, 4.7, 9.601], [5.085, 7.869, 12.686], [3.805, 9.718, 10.631], [9.471, 7.399, 7.364], [6.418, 2.417, 11.329], [7.084, 4.106, 6.206], [5.143, 6.097, 10.598], [9.439, 2.182, 10.803], [5.96, 0.834, 11.133], [9.886, 7.17, 16.101], [10.009, 3.853, 5.951], [5.543, 4.683, 8.354], [2.609, 9.874, 12.959], [9.982, 6.68, 11.689], [8.601, 7.209, 11.039], [5.345, 3.398, 10.59], [3.147, 9.372, 14.411], [2.164, 1.002, 8.344], [5.843, 7.317, 11.394], [2.068, 5.464, 8.766], [10.297, 3.087, 11.843], [1.87, 7.916, 11.466], [6.425, 2.787, 12.898], [8.352, 6.4, 7.996], [6.032, 5.204, 6.88], [10.206, 9.215, 9.137], [9.232, 3.277, 22.924], [1.726, 10.138, 22.305], [7.458, 1.108, 20.676], [4.824, 6.926, 19.287], [9.686, 6.341, 18.775], [1.824, 4.951, 15.65], [3.169, 8.538, 22.753], [2.266, 6.544, 18.841], [4.668, 1.608, 21.033], [8.861, 8.236, 17.691], [9.811, 8.622, 24.568], [5.764, 3.52, 21.66], [1.757, 1.543, 24.23], [2.938, 1.502, 22.567], [8.643, 1.289, 19.119], [4.766, 5.167, 17.428], [5.996, 3.494, 17.307], [3.986, 3.32, 22.719], [8.543, 1.359, 22.719], [0.492, 10.381, 20.687], [5.114, 9.471, 19.988], [6.667, 4.694, 23.464], [5.935, 0.027, 21.615], [10.039, 9.752, 16.466], [9.623, 6.972, 22.682], [7.069, 7.685, 24.495], [5.794, 6.558, 23.543], [2.972, 0.161, 18.468], [9.737, 10.113, 22.428], [1.362, 3.494, 22.43], [1.838, 8.59, 24.383], [6.654, 2.15, 22.75], [3.987, 2.992, 15.903], [0.483, 6.864, 24.143], [1.58, 6.753, 22.445], [2.527, 3.376, 18.934], [6.241, 7.758, 20.56], [2.066, 1.543, 20.702], [1.749, 4.969, 24.453], [3.778, 1.824, 19.254], [10.108, 5.034, 20.869], [5.277, 1.608, 17.864], [1.233, 0.095, 17.092], [1.701, 8.7, 17.706], [8.576, 5.181, 22.684], [10.004, 3.397, 18.882], [0.926, 3.326, 20.353], [8.332, 4.303, 13.858], [0.834, 6.768, 20.306], [2.88, 5.114, 22.744], [0.369, 3.326, 24.124], [8.21, 10.078, 18.289], [8.239, 8.481, 23.09], [9.753, 1.361, 24.411], [3.438, 8.599, 18.823], [7.591, 4.459, 20.756], [4.588, 8.307, 17.173], [7.236, 10.275, 23.087], [3.787, 5.179, 19.404], [9.773, 5.152, 24.464], [10.472, 8.554, 20.132], [5.253, 8.329, 22.306], [7.263, 6.754, 22.078], [2.677, 8.28, 20.775], [3.799, 6.705, 23.805], [4.164, 10.462, 22.991], [7.386, 7.868, 16.4], [7.316, 7.46, 18.891], [5.98, 6.897, 17.459], [4.72, 5.464, 21.526], [4.724, 9.828, 14.576], [0.545, 10.211, 24.017], [1.241, 2.067, 16.369], [2.094, 2.582, 10.761], [8.65, 4.707, 19.139], [4.285, 6.326, 14.432], [9.929, 1.666, 20.974], [5.014, 0.355, 16.302], [5.863, 5.112, 14.308], [2.278, 3.211, 15.348], [1.573, 6.891, 16.54], [2.227, 5.001, 20.764], [5.111, 3.603, 19.56], [8.79, 9.701, 14.827], [6.673, 9.088, 13.617], [2.862, 7.769, 14.615], [7.366, 5.16, 17.71], [0.181, 0.62, 18.821], [6.749, 2.989, 15.553], [9.071, 5.715, 15.038], [7.569, 9.054, 21.104]]}, "structure_after_r2SCAN": {"cell_angstrom": [10.5, 10.5, 30.0], "elements": "O O Si Si Si O O O Si O O Si O O Si O Si O Si Si O O O O O Si O Si O O O O Si O Si Si O O Si O O O O Si O O O O O O Si O O Si O O O O O O Si O Si O Si Si O O O Si Si O O O O O O O Hf O O Hf O Hf O Hf Hf O Hf O Hf Hf O O Hf O O O Hf O O O O O O Hf O O Hf O O Hf O O Hf O Hf O Hf O Hf Hf Hf O Hf O Hf O O O Hf O O O O O O O O O Hf O O Hf O O Ta Hg O Hg O Ta Hg O O Hg Hg O O O O Hg O", "tags": "1110001110011001101110100001111000000010001001111010111100111110101110002211112111212211122112112221222112211121111121111221221112121211221111121111111111111111111", "positions_angstrom": [[7.245, 6.822, 11.933], [9.279, 0.614, 11.168], [0.964, 6.542, 11.222], [5.177, 0.056, 7.171], [10.236, 8.836, 7.556], [8.065, 0.122, 8.87], [1.758, 3.063, 13.442], [1.385, 0.052, 10.635], [6.288, 3.85, 13.986], [1.141, 4.42, 7.95], [4.697, 5.555, 5.99], [1.27, 3.495, 11.955], [7.822, 2.656, 10.637], [2.021, 5.082, 5.585], [1.091, 3.98, 6.384], [7.007, 2.981, 18.389], [2.334, 9.476, 11.398], [6.965, 6.523, 7.133], [9.047, 9.974, 10.022], [4.816, 4.668, 9.793], [1.034, 6.317, 9.627], [5.476, 10.496, 8.734], [8.206, 6.714, 9.554], [4.266, 1.364, 6.772], [8.49, 2.088, 7.141], [3.159, 6.142, 6.116], [2.283, 10.496, 5.8], [5.274, 10.018, 10.241], [1.503, 5.138, 11.893], [10.395, 1.989, 9.447], [5.991, 8.567, 10.382], [9.384, 10.019, 6.761], [2.674, 8.983, 6.314], [4.204, 9.258, 6.891], [2.622, 1.268, 6.784], [8.585, 3.684, 6.797], [8.774, 4.814, 7.978], [2.877, 6.382, 7.703], [1.422, 1.425, 9.761], [6.706, 0.15, 6.564], [2.934, 7.616, 5.432], [1.292, 8.655, 7.145], [1.704, 10.151, 15.41], [8.154, 0.487, 7.292], [1.854, 2.555, 6.205], [8.547, 8.833, 11.028], [3.204, 4.676, 9.6], [4.89, 7.842, 12.608], [3.743, 9.717, 10.645], [9.471, 7.399, 7.364], [6.339, 2.332, 11.294], [7.084, 4.106, 6.206], [5.131, 6.03, 10.596], [9.372, 2.18, 10.753], [5.913, 0.744, 11.135], [9.374, 7.292, 16.106], [10.009, 3.853, 5.951], [5.543, 4.683, 8.354], [2.401, 9.884, 12.938], [9.912, 6.69, 11.666], [8.522, 7.231, 11.039], [5.284, 3.316, 10.546], [2.694, 9.353, 14.441], [2.164, 1.002, 8.344], [5.763, 7.279, 11.383], [2.068, 5.464, 8.766], [10.173, 3.154, 11.779], [1.807, 7.916, 11.43], [6.312, 2.62, 12.886], [8.352, 6.4, 7.996], [6.032, 5.204, 6.88], [10.206, 9.215, 9.137], [8.568, 3.359, 22.908], [1.062, 10.22, 22.289], [6.824, 0.974, 20.57], [4.154, 7.001, 19.274], [8.987, 6.448, 18.753], [1.16, 5.008, 15.623], [2.505, 8.62, 22.738], [1.576, 6.624, 18.813], [3.991, 1.683, 21.007], [8.271, 8.257, 17.683], [9.147, 8.704, 24.552], [5.046, 3.665, 21.593], [1.093, 1.625, 24.214], [2.274, 1.584, 22.551], [8.068, 1.441, 19.078], [4.106, 5.313, 17.377], [5.313, 3.613, 17.28], [3.322, 3.402, 22.704], [7.88, 1.441, 22.703], [-0.168, 10.467, 20.678], [4.424, 9.538, 19.99], [6.004, 4.776, 23.448], [5.217, 0.082, 21.636], [9.328, 9.847, 16.587], [8.959, 7.054, 22.667], [6.406, 7.767, 24.479], [5.13, 6.64, 23.527], [2.311, 0.224, 18.428], [9.073, 10.195, 22.412], [0.698, 3.576, 22.414], [1.174, 8.672, 24.368], [6.025, 2.226, 22.524], [3.409, 3.114, 16.057], [-0.181, 6.946, 24.128], [0.916, 6.835, 22.429], [1.86, 3.456, 18.901], [5.55, 7.816, 20.536], [1.399, 1.626, 20.677], [1.085, 5.051, 24.437], [3.111, 1.905, 19.232], [9.433, 5.12, 20.829], [4.667, 1.696, 17.906], [0.645, 0.155, 17.054], [1.055, 8.734, 17.644], [7.913, 5.263, 22.669], [9.349, 3.46, 18.869], [0.274, 3.417, 20.337], [7.767, 4.517, 13.831], [0.163, 6.864, 20.309], [2.216, 5.196, 22.728], [-0.295, 3.408, 24.108], [7.622, 10.218, 18.209], [7.575, 8.563, 23.074], [9.089, 1.443, 24.396], [2.783, 8.673, 18.829], [6.914, 4.538, 20.736], [3.958, 8.44, 17.207], [6.572, 10.357, 23.072], [3.086, 5.268, 19.341], [9.109, 5.234, 24.449], [9.813, 8.651, 20.067], [4.59, 8.411, 22.29], [6.593, 6.838, 22.047], [1.979, 8.368, 20.751], [3.135, 6.787, 23.789], [3.501, 10.544, 22.976], [6.83, 7.858, 16.354], [6.633, 7.691, 18.849], [5.335, 7.032, 17.429], [4.061, 5.583, 21.514], [4.247, 9.788, 14.736], [-0.119, 10.293, 24.002], [0.668, 2.072, 16.25], [2.008, 2.593, 10.781], [7.979, 4.776, 19.14], [3.82, 6.285, 14.133], [9.236, 1.76, 20.939], [4.5, 0.39, 16.39], [5.068, 4.833, 13.575], [1.747, 3.298, 15.365], [1.084, 6.948, 16.467], [1.562, 5.093, 20.736], [4.424, 3.705, 19.53], [8.185, 10.038, 14.832], [6.187, 9.31, 13.502], [2.458, 7.724, 14.578], [6.66, 5.281, 17.784], [-0.421, 0.721, 18.79], [6.118, 3.308, 15.51], [8.508, 5.892, 15.013], [6.901, 9.117, 21.097]]}, "run_times": ["melt and quench of 2 cells with the learned potential PET-MAD, 64 runs (163 atoms): 2,090 to 4,747 s each on 4 vCPUs (AMD EPYC, Intel Xeon).", "r²SCAN relaxation, 121 runs (163 atoms): 178 to 1,068 s each on 16 vCPUs (AMD EPYC, Intel Xeon).", "HSE06 single point, 3 runs (163 atoms): 569 to 988 s each on 16 vCPUs (AMD EPYC, Intel Xeon)."]}